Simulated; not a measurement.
{"property": "XPS core-level shifts at a defect", "host": "4H-SiC", "formula": "SiC", "space_group": "P6_3mc", "defect": "Ti on a site of Si next to an interstitial O", "symbol": "Ti_Si–O_i(-2)", "charge": -2, "series": ["Core-level shifts of Ti in 4H-SiC", "Core-level shifts of O in 4H-SiC", "Core-level shifts of the host's atoms around a guest on a site of Si next to an interstitial O in 4H-SiC"], "method": "Every value is calculated by DFT, and not measured, in the plane-wave PAW program VASP 6.6.1. The cell has 160 sites, on a lattice from r²SCAN in our DFT code, with one mean-value k-point, a cutoff of 410 eV and the PAW files C, O, Si_GW and Ti_sv. The start is the lowest state of this charge in an earlier search of many sites, shapes and spins, in r²SCAN and HSE06. Its relaxation is in the meta-GGA r²SCAN, as a closed shell. That state's bonds, charges and core levels are used to choose at most three atoms, within 5.5 Å of the defect. On that structure, r²SCAN, the screened hybrid HSE06 and the GGA PBEsol give each one's binding energy as the difference of two total energies (ΔSCF), without and with a whole core hole. Its electron leaves the cell, the valence electrons relax, and the atoms and the other core electrons are held. The hole has no spin, and there is no spin–orbit coupling. Such an energy holds a constant of the PAW file, so only its shift is given, from a reference in the same supercell. Our own code aligns each cell with the perfect one by its far atoms' core levels, and takes out the potential of a charged defect's images, as Kumagai and Oba's point charges (Phys. Rev. B 89, 195205) in the crystal's calculated static permittivity. Bader charges are from critic2, with the smooth valence density summed in the whole density's basins, so they can differ from all-electron ones. The warm-ups start from neutral atoms' density, which in a charged cell draws a harmless warning from VASP's mixer (BRMIX).", "definitions": "A positive shift is to a higher binding energy. It's that between two peaks of one sample, with one Fermi level, in the limit of few defects. A defect that moves the Fermi level also moves all the peaks together, which isn't counted. A charged defect's own potential is counted, with no screening by free carriers or by a nearby defect of the other sign. The initial-state part is from the Kohn–Sham core level in the ground state, and the screening part is the rest, which is negative where the electrons screen the hole better than at the reference. The final state is the one that an SCF with a closed shell reached, and there are no satellites, widths or intensities. Few atoms lie beside a dilute defect, so a shift doesn't show that its peak could be seen. A small v is a vacancy.", "lab_check": "This method missed its lab check, whose mark was a mean miss of 25%. On 36 shifts of a host's atom with one or two known bonds changed, r²SCAN's mean miss was 0.63 eV, or 56% of the measured shifts' mean size (59% in HSE06 and 52% in PBEsol). Of the 34 that were measured at 0.3 eV or more, it gave 33 the right sign and 1 almost no shift, but it gave the smaller shift of Si–H in silicon the wrong sign. All are lines of O, C, Si, Ge or As, so no metal's line was checked, and none was measured at a lone defect in a bulk crystal. They are of the same bond at a surface, at an interface or in a film, where its strain, screening and charge differ. Our shift was too large in 13 of the 14 where our defect was charged (mostly O–H), and too small in 15 of the 22 where it was neutral. On 6 shifts between two forms of a guest, mostly in heavily doped or implanted samples, r²SCAN's mean miss was 2.55 eV (89%), with every sign right. Most of that miss is from two shifts in SiO₂ between forms of opposite charge, which it made about 2.5 times too large.", "known_error": "In our tests in r²SCAN, a cell about twice as large moved 35 shifts at 16 charged defects by a mean 0.02 eV (1.5% of their mean size) and at most 0.08, and 12 shifts at 6 neutral ones by a mean 0.04 eV (6%) and at most 0.15, at a deep defect in silicon. A cutoff of 600 eV with harder PAW files for the light elements moved 20 shifts by a mean 0.01 eV (0.7%). Like atoms' core levels in the perfect cells differ by up to 0.04 eV, and mostly by under 0.01, so a shift of under 0.1 eV means little. Searching 61 defects again, with three times the random moves, found a lower state at 7 of their 183 stable charges (4%).", "lines": [{"line": "Ti 2p", "atom": "Ti1", "which": "the defect's own Ti", "neighbours_in_r²SCAN": "1 O at 1.90 Å and 4 C at 2.06 to 2.11 Å", "Bader_charge_in_r²SCAN_e": 1.83, "against": "the line of Ti_Si(0) in the same crystal", "shift_eV": {"r²SCAN": -0.84, "HSE06": -0.84, "PBEsol": -0.81}, "agreement_between_methods": "The three methods agree on the sign. They span 0.03 eV, or 4% of their mean size.", "parts_in_r²SCAN_eV": {"initial_state": -0.78, "screening": -0.06}, "alignment_and_images_included_in_r²SCAN_eV": -0.61, "reference_sites_in_r²SCAN": [{"neighbours": "4 C at 2.00 to 2.02 Å", "Bader_charge_e": 1.77}]}, {"line": "O 1s", "atom": "O2", "which": "the defect's own O", "neighbours_in_r²SCAN": "3 Si at 1.77 to 1.80 Å, 1 Ti at 1.90 Å and 3 C at 2.29 to 2.31 Å", "Bader_charge_in_r²SCAN_e": -1.6, "against": "the line of O_C(+2) in the same crystal", "shift_eV": {"r²SCAN": -4.65, "HSE06": -4.67, "PBEsol": -4.34}, "agreement_between_methods": "The three methods agree on the sign. They span 0.33 eV, or 7% of their mean size.", "parts_in_r²SCAN_eV": {"initial_state": -5.27, "screening": 0.62}, "alignment_and_images_included_in_r²SCAN_eV": -1.26, "reference_sites_in_r²SCAN": [{"neighbours": "4 Si at 2.00 to 2.02 Å", "Bader_charge_e": -1.66}]}, {"line": "C 1s", "atom": "C7", "which": "the C whose bonds the defect changes most, or one of several such, which is on or near a site of its own, 2.1 Å from the nearest part of the defect", "neighbours_in_r²SCAN": "3 Si at 1.82 to 1.90 Å and 1 Ti at 2.06 Å", "Bader_charge_in_r²SCAN_e": -2.51, "against": "the line of C on the same kind of site in the perfect crystal", "shift_eV": {"r²SCAN": -1.69, "HSE06": -1.7, "PBEsol": -1.61}, "shift_from_the_mean_line_of_all_its_sites_eV": {"r²SCAN": -1.72, "HSE06": -1.72, "PBEsol": -1.63}, "agreement_between_methods": "The three methods agree on the sign. They span 0.09 eV, or 5% of their mean size.", "parts_in_r²SCAN_eV": {"initial_state": -1.53, "screening": -0.16}, "alignment_and_images_included_in_r²SCAN_eV": -0.58, "reference_sites_in_r²SCAN": [{"is_this_atom's": true, "share": 0.5, "neighbours": "4 Si at 1.88 to 1.90 Å", "Bader_charge_e": -2.73, "shift_from_the_mean_eV": -0.03}, {"share": 0.5, "neighbours": "4 Si at 1.89 Å", "Bader_charge_e": -2.73, "shift_from_the_mean_eV": 0.03}]}], "structure_in_r²SCAN": {"shape": "One Ti lies on a 4-fold site of Si, with 1 O at 1.90 Å and 4 C at 2.06 to 2.11 Å. One O lies between the sites, with 3 Si at 1.77 to 1.80 Å, 1 Ti at 1.90 Å and 3 C at 2.29 to 2.31 Å. Those two atoms are 1.90 Å apart. The site of Si that holds Ti is of kind 1 of 2, which has 4 C at 1.88 to 1.89 Å in the perfect crystal.", "largest_force_eV_per_Å": 0.03, "triplet_above_the_closed_shell_at_this_structure_and_k_point_eV": 2.6, "nearest_and_most_shifted_atoms": {"columns": "atom, x, y and z (Å from the defect's middle), Bader charge (e), and initial-state shift (eV; C 1s, O 1s, Si 2p and Ti 2p) from its own site in the perfect crystal, or for one of the defect's own atoms from its reference", "rows": ["Ti1 0.764 -0.438 -0.360 +1.83 -0.78", "O2 -0.763 0.439 0.360 -1.60 -5.27", "Si3 -0.727 0.422 2.131 +2.79 -0.76", "Si4 -2.208 -0.418 -0.270 +2.80 -0.73", "Si5 -0.737 2.120 -0.270 +2.80 -0.74", "C6 0.873 1.497 -1.052 -2.51 -1.53", "C7 -0.860 -1.499 -1.053 -2.51 -1.53", "C8 2.477 -1.427 -0.971 -2.63 -1.28", "C9 0.896 -0.514 1.748 -2.52 -1.55", "C10 -2.372 -0.532 1.673 -2.70 -1.32", "C11 -0.721 2.318 1.672 -2.70 -1.32", "C12 -2.362 1.364 -1.026 -2.69 -1.30", "Si13 2.368 -1.365 -2.819 +2.73 -0.59", "Si14 0.823 1.351 -2.865 +2.74 -0.77", "Si15 -0.757 -1.383 -2.866 +2.74 -0.78", "C16 0.812 -0.465 -3.447 -2.73 -0.46", "C17 -0.735 3.967 -0.924 -2.72 -0.91"]}, "references": {"O_C(+2)": "One O lies on a 4-fold site of C, with 4 Si at 2.00 to 2.02 Å. The site of C that holds O is of kind 1 of 2, which has 4 Si at 1.88 to 1.90 Å in the perfect crystal.", "Ti_Si(0)": "One Ti lies on a 4-fold site of Si, with 4 C at 2.00 to 2.02 Å. The site of Si that holds Ti is of kind 1 of 2, which has 4 C at 1.88 to 1.89 Å in the perfect crystal."}, "primitive_cell_Å": ["3.0779 0.0000 0.0000", "-1.5390 2.6655 0.0000", "0.0000 0.0000 10.0772"], "supercell_matrix": [[0, 4, 0], [2, -1, -1], [-5, -2, 0]], "nearest_image_Å": 12.3}, "run_times": ["r²SCAN relaxation in VASP, with core levels and a triplet's single point, 3 runs (160 to 161 atoms): 411 to 726 s each on 16 vCPUs (AMD EPYC, Intel Xeon).", "r²SCAN relaxation of the perfect cell in VASP, with core levels and Bader charges (160 atoms): 369 s on 16 vCPUs (AMD EPYC).", "r²SCAN single point in VASP, and its Bader charges in critic2, 4 runs (160 to 161 atoms): 196 to 319 s each on 16 vCPUs (AMD EPYC, Intel Xeon).", "r²SCAN single points without a core hole and with each, in VASP, from a semilocal warm-up, 4 runs (160 to 161 atoms): 382 to 1,115 s each on 16 vCPUs (AMD EPYC, Intel Xeon).", "HSE06 single point without a core hole, in VASP, from a semilocal warm-up, 4 runs (160 to 161 atoms): 396 to 713 s each on 16 vCPUs (AMD EPYC).", "HSE06 single point with a core hole, in VASP, from a semilocal warm-up, 7 runs (160 to 161 atoms): 656 to 1,147 s each on 16 vCPUs (AMD EPYC, Intel Xeon).", "PBEsol single points without a core hole and with each, in VASP, from a semilocal warm-up, 4 runs (160 to 161 atoms): 113 to 531 s each on 16 vCPUs (AMD EPYC, Intel Xeon).", "PBEsol single point without a core hole, in VASP, from a semilocal warm-up (160 atoms): 72 s on 16 vCPUs (AMD EPYC)."]}